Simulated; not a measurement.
{"fragment": "WCl5", "formula": "WCl5", "covered_by": "H*, 9 in the cell, or 7.2 a nm²", "face": "tetragonal WSi₂(112)", "about": "Part of a network of reactions for the thermal atomic layer deposition of WSi2 on itself. The slab was cut from the crystal at rev-vdW-DF2's lattice (a = 3.226, c = 7.858 Å), and is 8.4 Å thick, with its lowest 57% of atoms held and Si outermost. In rev-vdW-DF2 it had the lowest surface energy of 19 endings of 9 low-index faces that aren't polar, each in its smallest cell, at chemical potentials midway between those of the film's equilibria with its two neighbouring solids. In rev-vdW-DF2's tests of this slab with Cl, CO and an adatom, a finer k-mesh than the energies' moved an energy of adsorption by up to 0.005 eV (0.3%), a wider cell (where the site was the same) by 0.04 eV (2.4%), and more held layers by 0.09 eV (5.5%), where the percentages are of those energies' mean size. Its outer atoms shift off their symmetric places, in patterns that lie within 0.02 eV a cell of one another. The film is taken to be this form of the crystal, though it may grow in another, or be amorphous.", "method": "Plane-wave PAW DFT in our DFT code. rev-vdW-DF2 made the structures and vibrations, from starts that learned potentials proposed, and r²SCAN+rVV10, optB88-vdW and RPBE are single points on those structures. optB88-vdW is close kin to rev-vdW-DF2, so their agreement shows little. RPBE has no dispersion, so it binds large fragments too weakly, to the slab and to each other. A star marks what is adsorbed. Energies are electronic, with no zero-point energy unless they say so. PET-MAD ran with D3 dispersion. The slab is W24Si60, with its lowest 48 atoms held, in a cell of 1.24 nm² by 27.5 Å, with a dipole correction. Its k-mesh is 2×2 shifted for structures and 3×3 for energies, which are extrapolated from a Gaussian smearing of 0.2 eV. Each energy had a search for lower electronic states. rev-vdW-DF2's also tested for a magnet, and the other methods have spin only where it found one. In a bond or a structure the slab's atoms are marked (s) and the layer's (l), and z is from the slab's highest atom under the layer alone. Atoms count as bonded within 1.22 times the sum of their covalent radii plus 0.1 Å, and hollows of different stacking aren't told apart. Wavenumbers are with the slab held still, so by the reduced mass the stretch of a bond to one of its atoms is too low, by up to about half where that atom is much the lighter. The layer is held still too, so the stretch of a heavy atom's bond to one of its light atoms can be several times too low. The layer's copies are spectators, and whatever the equation names is added to them. Every structure has that same count, which stay whole on the slab but are arranged anew, and its energy is taken against the layer alone, as its own search arranged it, which needn't be the lowest way. What is added can squeeze the spectators into the rest of a small cell, which can cost more than on a wide face at this coverage. Only a metal atom that is added, bare or in a complex, may bond to spectators, and not if one of its ligands is their like. Any other bond to one counts as another species, and so as another step. Whether such a layer would form, or last at a process's temperature, isn't tested here.", "the_layer_alone_in_rev-vdW-DF2": {"copies_by_their_bonds": {"H to 1 Si": 6, "H to 1 W": 3}}, "known_errors": ["Against 9 binding energies of H, O and small molecules on Ru, Rh and Ir, derived from measurements, the mean absolute error was 0.33 eV (29% of the mean size) in rev-vdW-DF2, 0.49 (43%) in r²SCAN+rVV10, 0.33 (29%) in optB88-vdW and 0.29 (25%) in RPBE. In rev-vdW-DF2, all of them were too strong. RPBE's error is mostly that of NH₃ and two alkanes, which it binds too weakly or not at all. In rev-vdW-DF2, 7 differences between them of over 0.2 eV (0.61 on average) were 25% off, and 100% had the right sign. So rev-vdW-DF2 missed our pass mark (0.2 eV and 25%, with differences under 50% off and 85% right in sign). Trends between faces are barely tested. No measured case had a halogen, a precursor or a large ligand, or was on Mo or a compound.", "In all 26 whole reactions that were checked against tabulated enthalpies (of metal halides, carbonyls and RuO₄), all four methods put the way from the gaseous precursor to the film too far uphill, by a mean 1.6 to 1.9 eV a molecule (47% to 57% of the mean size). Their spread doesn't show this error, and how it's shared among the steps is unknown.", "That check is of clean faces. Among spectators only two values were checked, water's binding among O on Ru and CO's barrier to burning among O on Rh (with 0.44 of a layer, against the measured 0.5), and the mean absolute error was 0.18 eV (20% of the mean size) in rev-vdW-DF2, 0.33 (37%) in r²SCAN+rVV10, 0.18 (21%) in optB88-vdW and 0.27 (30%) in RPBE. These are too few for a pass.", "A lower arrangement may exist. A fragment that is no step's reactant has seldom had such a start.", "Of 161 random states and tops on covered faces, a search twice as long from another seed found one lower by over 0.1 eV for 29 (18%), by 1.12 eV at most, and only a higher one for 25. It found one for 1 of the 2 that had none.", "In 14 random cases with no spin in the narrower cells, VASP's r²SCAN+rVV10 gave the saddles' heights over their two ends within 0.008 eV of this program's on average (1.0% of their mean size), and 0.04 eV at worst."], "search": "The learned potential PET-MAD relaxed 56 starts, and then 32 changes to the lowest. The starts brought the free molecule down onto the layer or into a hole in it, or took its poses from the clean face, so a lower form may lie behind a barrier. Some were set aside, as it broke up (3 starts). Another learned potential relaxed the lowest again. DFT relaxed 4 of the proposed structures.", "reaction": "WCl5(g) → WCl5*", "its_energy_eV": {"covered": {"rev-vdW-DF2": -1.8, "r²SCAN+rVV10": -1.99, "optB88-vdW": -1.7, "RPBE": 0.01, "range": "2.00 eV, 145% of their mean size (0.29 eV without RPBE)", "signs": "too near zero to tell"}, "clean": {"rev-vdW-DF2": -2.9, "r²SCAN+rVV10": -3.2, "optB88-vdW": -2.88, "RPBE": -1.32}}, "rise_from_the_clean_face_eV": {"rev-vdW-DF2": 1.1, "r²SCAN+rVV10": 1.2, "optB88-vdW": 1.18, "RPBE": 1.33, "range": "0.23 eV, 19% of their mean size (0.10 eV without RPBE)", "signs": "agree"}, "entrance": "PET-MAD pressed the molecule through the layer onto the slab and lifted it off in several ways, and DFT relaxed only the highest point of the lowest one or two, with the height of its centre held and springs that keep its bonds from stretching far, which can raise it. A point whose layer then moved by over 0.8 Å is passed over, so the easiest way in may be lower. It lay 3.6 Å from the slab, and at -0.52 eV against the free molecule in rev-vdW-DF2. So no clear barrier over the gas was seen, but the potential may hide one further in. The layer moved by up to 0.4 Å in that relaxation, so a point further in may lie higher.", "in_rev-vdW-DF2": {"bonded": "W to 3 Si; Cl to 1 Si (×3)", "bonded_on_the_clean_face": "W to 2 Si and 1 W; Cl to 1 Si (×4)", "bonds_to_the_slab_Å": {"W1–Si(s)": [2.68, 2.71, 2.73], "Cl3–Si(s)": [2.23], "Cl5–Si(s)": [2.23], "Cl6–Si(s)": [2.66]}, "own_bonds_Å": {"W1–Cl2": 2.35, "W1–Cl3": 2.49, "W1–Cl4": 2.4, "W1–Cl5": 2.49, "W1–Cl6": 2.37}, "bader_charge_e": -1.32, "bader_charges_e": {"W1": 1.47, "Cl2": -0.5, "Cl3": -0.61, "Cl4": -0.53, "Cl5": -0.61, "Cl6": -0.54}, "work_function_eV": {"the_layer_alone": 4.82, "with_it": 5.67}, "moment_of_the_cell_μB": 1.47, "to_the_nearest_spectators_Å": ["Cl3–H(l) 2.69", "Cl4–H(l) 2.80", "Cl4–H(l) 2.85"], "structure_Å": "W1 0.00 0.00 1.88; Cl2 0.06 0.04 4.22; Cl3 1.74 -1.77 2.14; Cl4 -1.68 -1.69 2.12; Cl5 -1.75 1.75 2.15; Cl6 1.67 1.68 1.92; Si(s) -0.96 -0.93 -0.45; Si(s) -1.26 1.52 -0.02; Si(s) 1.47 -1.27 -0.01; Si(s) 2.36 2.39 -0.55; H(l) 3.20 -0.31 0.41; H(l) -0.25 -3.38 0.42; H(l) -3.44 -0.22 0.42"}, "run_times": ["a search for a fragment's layers with the learned potential PET-MAD (113 atoms): 2,451 s on 16 vCPUs (AMD EPYC).", "anneals by molecular dynamics, and relaxations with a learned potential, and not DFT (93 atoms): 118 s on one shared H100.", "relaxations with a learned potential, and not DFT, 2 runs (93 to 99 atoms): 1 to 2 s each on one shared H100.", "rev-vdW-DF2 relaxation of a slab in our DFT code, 9 runs (93 to 99 atoms): 58 to 1,258 s each on 16 vCPUs (AMD EPYC, Intel Xeon).", "rev-vdW-DF2 single point on a slab in our DFT code, with a search for lower electronic states, 6 runs (93 to 99 atoms): 25 to 721 s each on 16 vCPUs (AMD EPYC, Intel Xeon).", "a search for a fragment's poses with the learned potential PET-MAD (90 atoms): 1,185 s on 16 vCPUs (AMD EPYC).", "a search for a fragment's poses among spectators with the learned potential PET-MAD (99 atoms): 572 s on 16 vCPUs (AMD EPYC).", "r²SCAN+rVV10 single point on a slab in our DFT code, with a search for lower electronic states, 3 runs (93 to 99 atoms): 112 to 2,233 s each on 16 vCPUs (AMD EPYC, Intel Xeon).", "optB88-vdW single point on a slab in our DFT code, with a search for lower electronic states, 3 runs (93 to 99 atoms): 31 to 201 s each on 16 vCPUs (AMD EPYC).", "RPBE single point on a slab in our DFT code, with a search for lower electronic states, 3 runs (93 to 99 atoms): 34 to 285 s each on 16 vCPUs (AMD EPYC, Intel Xeon).", "rev-vdW-DF2 force constants of an adsorbate by finite differences in our DFT code (99 atoms): 1,752 s on 16 vCPUs (Intel Xeon).", "rev-vdW-DF2 relaxation with a molecule's height held in our DFT code, with the learned potential PET-MAD choosing the steps, 2 runs (99 atoms): 160 to 372 s each on 16 vCPUs (AMD EPYC, Intel Xeon)."]}